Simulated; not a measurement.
{"formula": "Ca2Ge2Si", "space_group": "C2/m", "property": "Bader charges", "method": {"name": "r²SCAN, with Bader's analysis of the density", "program": "our DFT code", "known_error": "In our tests on over 100 crystals, our DFT code's and VASP's mean charges of an element differed by 0.01 e in the median, and by about 0.3 e at most, in perchlorates, where our DFT code's match a calculation with all the electrons."}, "notes": ["Sites are numbered by element in the order of the structure's list, and are given only where an element's atoms differ by 0.05 e or more.", "A Bader charge is not an oxidation state: in a salt it's usually smaller, and in an alloy it also counts how the atoms share the space.", "Our own script averages the atoms' charges, and gives any maximum of the density on a bond between two like atoms of a non-metal or metalloid to those atoms.", "Electrons between the atoms, as in an electride, count as an atom's unless the density has a maximum there."], "structure": {"cell": {"a": 11.423, "b": 4.319, "c": 10.253, "beta": 115.07}, "sites": [["Ca", "4i", 0.1053, 0, 0.4079], ["Ca", "4i", 0.2776, 0, 0.8401], ["Ge", "4i", 0.0723, 0, 0.9386], ["Ge", "4i", 0.3898, 0, 0.3839], ["Si", "4i", 0.4732, 0, 0.2002]], "relaxed_in": "r²SCAN", "starting_structure": "a calculated one from the Alexandria database"}, "values": {"mean_charges_e": {"Ca": 1.36, "Ge": -1.02, "Si": -0.66}, "charges_of_unlike_sites_e": {"Ge1": -0.76, "Ge2": -1.29}, "mean_basin_volumes_Å3": {"Ca": 14.7, "Ge": 29.6, "Si": 25.9}}, "ground_state": {"method": "r²SCAN", "program": "our DFT code", "energy_above_hull_meV_per_atom": 70, "magnetic_order": "none"}, "run_times": {"this_property": ["Our DFT code, r²SCAN single point with Bader charges (10 atoms, 480 k-points): 18 s on 16 vCPUs (AMD EPYC)."]}}